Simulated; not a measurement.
{"formula": "InMoO4", "space_group": "P2_1/c", "property": "relaxed structure and formation energy", "method": {"name": "r²SCAN+U (U = 2.7 eV on Mo)", "program": "dft", "known_error": "On oxides and halides with a U in our tests, it missed measured formation enthalpies by 0.03 eV per atom and volumes by 1% on average. Its competing phases and elements may have used any of our builds. Put on one zero, their energies agreed within 0.13 meV per atom in nine of ten, but about one magnetic run in fifty ended in another state."}, "notes": ["A learned potential took the relaxation's first steps, and DFT finished it. No distortion of lower symmetry was looked for, except any that an order of spins or orbitals brings, so the crystal may be unstable against one.", "The hull is built from a list of measured and predicted phases of these elements, in the same method. Most of those were relaxed by a learned potential and then loosely by DFT, which in a few left the potential's cell as it was.", "The energies of the metals with a U, and of O₂, F₂ and Cl₂, each have a shift that is fitted to measured formation enthalpies.", "A label such as O1 counts that element's sites, in the structure's order.", "The formation energy is relative to tetragonal In, Mo's fitted energy and O₂'s fitted energy.", "The gap in r²SCAN+U may be too narrow, but a U on Mo or W can also open a gap in a crystal that is really a metal.", "r²SCAN+U can choose the wrong magnetic order, or give one to a crystal that really has none.", "A U can give moments to a compound with one d electron that really has none, as it does the metal SrVO₃, and VO₂, whose ions really pair."], "caution": "Some of these results are doubtful; see the notes after them.", "values": {"formation_energy_eV_per_atom": -1.945, "energy_above_hull_meV_per_atom": 26, "band_gap_eV": 1.35, "gap_is_direct": false, "least_direct_gap_eV": 1.37, "density_g_per_cm3": 6.33, "volume_Å3_per_atom": 12.01, "magnetic_order": "ferromagnetic", "kind_of_order_is_decided_in_this_method": true, "net_moment_μB_per_formula_unit": 1.0, "dimensions_of_bonding": 3, "is_polar": false, "nearest_neighbours_Å": {"Mo–O": 1.84, "In–O": 2.1}, "neighbours": {"In": "6 O at 2.10 to 2.37 Å [InO₆ octahedron, uneven bonds, angles 73 to 106°]", "Mo": "6 O at 1.84 to 2.17 Å [MoO₆ octahedron, uneven bonds, angles 80 to 103°]", "O1": "1 Mo at 1.96 Å and 2 In at 2.12 Å", "O2": "1 Mo at 1.91 Å and 2 In at 2.10 and 2.21 Å", "O3": "2 Mo at 1.94 and 2.11 Å and 1 In at 2.15 Å", "O4": "2 Mo at 1.84 and 2.17 Å and 1 In at 2.37 Å"}, "shortest_distances_of_other_pairs_Å": {"In–Mo": 3.25, "In–In": 3.67, "Mo–Mo": 3.7}, "lowest_mixture_of_other_formulas": [{"formula": "In2Mo3O12", "space_group": "P2_1/c", "share_of_atoms": 0.472, "formation_energy_eV_per_atom": -1.947, "structure_is_from": "the Materials Project"}, {"formula": "In2O3", "space_group": "Ia-3", "share_of_atoms": 0.278, "formation_energy_eV_per_atom": -1.94, "structure_is_from": "the Materials Project"}, {"formula": "MoO2", "space_group": "P4_2/mnm", "share_of_atoms": 0.25, "formation_energy_eV_per_atom": -2.052, "structure_is_from": "the Materials Project"}], "energy_above_that_mixture_meV_per_atom": 26}, "structure": {"cell": {"a": 7.453, "b": 5.256, "c": 7.497, "beta": 101.06}, "sites": [["In", "4e", 0.1613, 0.2385, 0.3469], ["Mo", "4e", 0.3291, 0.748, 0.6679], ["O", "4e", 0.1026, 0.5738, 0.1884], ["O", "4e", 0.1954, 0.0547, 0.091], ["O", "4e", 0.3103, 0.6071, 0.9275], ["O", "4e", 0.4429, 0.1006, 0.7916]], "relaxed_in": "r²SCAN+U (U = 2.7 eV on Mo)", "before_relaxation": {"source": "a calculated one from the Alexandria database", "space_group": "P2_1/c", "cell": {"a": 7.592, "b": 5.327, "c": 7.581, "beta": 101.26}, "sites": [["In", "4e", 0.1609, 0.2388, 0.3492], ["Mo", "4e", 0.3293, 0.7473, 0.6753], ["O", "4e", 0.1022, 0.5734, 0.1879], ["O", "4e", 0.1947, 0.0563, 0.094], ["O", "4e", 0.3114, 0.6066, 0.9294], ["O", "4e", 0.4422, 0.0953, 0.7946]]}}, "notes_on_the_results": {"notes": ["Through its 6 O, In shares edges with 2 Mo, and corners with 4 In (In–O–In 120 to 121°) and 4 Mo. Through its 6 O, Mo shares edges with 2 In, and corners with 4 In and 4 Mo (Mo–O–Mo 135 to 136°).", "Another structure of this formula, one from Alexandria in space group Cmmm, lies 18 meV per atom below the crystal. That structure has a formation energy of −1.963 eV per atom and 12.1 Å³ per atom, and is listed with 6 atoms in its primitive cell. On its own mesh of k-points, that structure's gap is 1.6 eV in r²SCAN+U (a full calculation may find another magnetic order, and a gap that differs by about 1 eV).", "Occupations of the d shells' natural orbitals, out of 1 for each spin, with U = 2.7 eV on Mo: Mo, majority 0.96, 0.41, 0.38, 0.37, 0.33 and minority 0.38, 0.35, 0.29, 0.27, 0.18.", "The electrons with a U may settle in several states, and this is the lowest that a search found in this cell.", "The band gap is indirect, from a point near k = (0.3, 0, −0.5) to a point near k = (0.32, 0, 0.3). At their nearest, the two edges' k-points lie 0.17 Å⁻¹ apart. Both edges of the gap belong to the majority spin. The least direct gap within one spin lies at a point near k = (0.32, 0, 0.4). Here k is in the reciprocal axes of the conventional cell."]}, "run_times": {"relaxation_and_ground_state": ["The learned potential PET-MAD, first guess at the structure, which DFT may not use (24 atoms): 20 s on 4 vCPUs (AMD EPYC).", "r²SCAN+U single point, 10 runs (24 atoms): from 12 s (32 k-points, light settings) to 34 s (32 k-points, spin-polarised, light settings) on 4 vCPUs (AMD EPYC), summing to 4.0 min.", "r²SCAN+U single point, 14 runs (spin-polarised): from 10 s (24 atoms, 32 k-points, light settings) to 40 s (48 atoms, 64 k-points) on 16 vCPUs (AMD EPYC), summing to 4.4 min.", "r²SCAN+U search for the lowest filling of the orbitals, 2 runs (24 atoms, 12 k-points, spin-polarised, light settings): 19 s to 3.3 min each on 4 vCPUs (AMD EPYC).", "r²SCAN+U relaxation (24 atoms, 72 k-points, spin-polarised, 15 steps): 67 s on 16 vCPUs (AMD EPYC).", "r²SCAN+U single point with band energies, 3 runs (24 atoms, 128 k-points, spin-polarised): from 24 s (bands at 37 k-points) to 35 s (bands at 104 k-points) on 16 vCPUs (AMD EPYC), summing to 84 s.", "Together these used 2.4 vCPU-hours."]}}